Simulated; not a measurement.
{"formula": "AlWO4", "space_group": "P2_1/c", "property": "electronic permittivity and Born charges", "method": {"name": "HSE06 perturbation theory, with the ions held, on the structure from r²SCAN+U (U = 3 eV on W), in its magnetic order", "program": "dft", "known_error": "In our tests of HSE06 on 15 magnetic insulators, beside four in which it gave no value or didn't finish, the electronic permittivity was typically 6% from the measured one, and no crystal's mean error was much over 10%, except in two compounds of Eu, whose values were 20 and 51% too high, but no tested crystal had a moment on a 4d or 5d metal."}, "notes": ["The indices and the reflectance, at normal incidence, hold well below the gap and above the vibrations, and the polarisability is by Clausius and Mossotti's relation. A single permittivity is a mean over directions, and the single index and the reflectance follow from the mean electronic permittivity. The principal indices are listed lowest first, and the birefringence is their spread.", "Tensors have x along a and y in the plane of a and b, and a Born tensor is that of the atom at its site's listed position, with a row for each direction of the field. An element's sites are numbered in the structure's order.", "The structure's stability wasn't tested in HSE06.", "The values leave out spin–orbit coupling.", "The remaining notes are on the crystal's structure and ground state.", "The gap in r²SCAN+U may be too narrow, but a U on Mo or W can also open a gap in a crystal that is really a metal.", "The magnetic orders were compared without spin–orbit coupling, which is strong on W, and can change which is lowest.", "r²SCAN+U can choose the wrong magnetic order, or give one to a crystal that really has none.", "A U can give moments to a compound with one d electron that really has none, as it does the metal SrVO₃, and VO₂, whose ions really pair."], "caution": "Some of these results are doubtful; see the notes after them.", "values": {"electronic_permittivity": 5.59, "refractive_index": 2.37, "principal_refractive_indices": [2.203, 2.377, 2.506], "birefringence": 0.304, "reflectance_below_the_gap": 0.165, "electronic_polarisability_Å3_per_formula_unit": 8.79, "electronic_permittivity_tensor": [[4.93, 0, -0.33], [0, 5.65, 0], [-0.33, 0, 6.2]], "born_charges_e": [{"site": "Al", "mean": 3.5, "tensor": [[4.0, 0.93, 0.64], [0.11, 3.17, -0.88], [0.49, 0.36, 3.33]]}, {"site": "W", "mean": 6.77, "tensor": [[5.93, 0.41, -0.37], [1.17, 7.46, 0.55], [-0.7, -1.5, 6.92]]}, {"site": "O1", "mean": -2.31, "tensor": [[-2.8, 0.82, -0.66], [0.74, -2.07, 0.03], [-0.55, 0.15, -2.06]]}, {"site": "O2", "mean": -2.83, "tensor": [[-2.17, -1.16, 0.52], [-1.13, -3.24, 1.22], [0.66, 1.83, -3.07]]}]}, "structure": {"cell": {"a": 5.405, "b": 4.499, "c": 5.431, "beta": 112.84}, "sites": [["Al", "2a", 0, 0, 0], ["W", "2d", 0.5, 0, 0.5], ["O", "4e", 0.1468, 0.197, 0.3392], ["O", "4e", 0.3404, 0.6929, 0.64]], "relaxed_in": "r²SCAN+U (U = 3 eV on W)", "starting_structure": "a calculated one from the Alexandria database"}, "ground_state": {"method": "r²SCAN+U", "program": "dft", "energy_above_hull_meV_per_atom": 51, "magnetic_order": "antiferromagnetic"}, "notes_on_the_results": {"notes": ["Where the gap without exact exchange is narrow or closed, as it is here, HSE06's electronic permittivity can be far off.", "The remaining notes are on the crystal's structure and ground state.", "The crystal lies 51 meV per atom above another structure of this formula, a measured one (COD 1544388) in space group C2/m."]}, "run_times": {"this_property": ["HSE06 single point (24 atoms, 36 k-points, spin-polarised): 7.5 min on 16 vCPUs (AMD EPYC).", "HSE06 DFPT permittivity and Born charges with their ground state (24 atoms, 36 k-points, further k-points of its own for the field's response, spin-polarised): 23 min on 32 vCPUs (AMD EPYC).", "Together these used 14 vCPU-hours."]}}